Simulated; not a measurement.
{"formula": "SrAg5Sn2", "space_group": "Immm", "property": "plasma frequency and Fermi velocity", "method": {"name": "r²SCAN", "program": "The DFT code and BoltzTraP2 26.3.1", "known_error": "In our tests on 28 metals, its plasma frequencies missed the measured ones by 13% in the median and were mostly too high, most of all in the magnets Fe and FeSn, at 1.7 and 2.6 times the measured."}, "notes": ["BoltzTraP2 interpolated the bands from 1272 irreducible k-points. The sums over the Fermi surface are at 300 K, without spin–orbit coupling. The plasma frequency is Drude's, unscreened. All electrons are taken to have one mean free path λ, which isn't calculated. Correlations that make electrons heavier are left out."], "structure": {"cell": {"a": 4.45, "b": 7.722, "c": 10.69}, "sites": [["Sr", "2a", 0, 0, 0], ["Ag", "2d", 0.5, 0, 0.5], ["Ag", "8l", 0, 0.1802, 0.366], ["Sn", "4j", 0.5, 0, 0.2439]], "relaxed_in": "r²SCAN", "starting_structure": "a calculated one from the Alexandria database"}, "values": {"plasma_frequency_eV": 4.92, "rms_fermi_velocity_1e5_m_per_s": 7.5, "resistivity_times_mean_free_path_1e-16_ohm_m2": 16.1, "lowest_plasma_frequency_eV": 4.67, "highest_plasma_frequency_eV": 5.11, "resistivity_times_mean_free_path_along_best_axis_1e-16_ohm_m2": 14.7, "resistivity_times_mean_free_path_along_worst_axis_1e-16_ohm_m2": 17.5}, "ground_state": {"method": "r²SCAN", "program": "dft", "energy_above_hull_meV_per_atom": 86, "magnetic_order": "none"}, "notes_on_the_results": {"notes": ["The plasma frequency is 5.11 eV along a, 4.97 along b and 4.67 along c, with a root mean square of 4.92. On their own k-mesh, these sums have 0.38 states per eV and atom at the Fermi level.", "The resistivity times λ is 14.7 × 10⁻¹⁶ Ω m² along a, 16.3 along b and 17.5 along c, with a harmonic mean of 16.1."]}, "run_times": {"this_property": ["r²SCAN single point with band energies (8 atoms, 288 k-points, bands at 78 k-points): 21 s on 4 vCPUs (AMD EPYC).", "r²SCAN single point with band energies, 7 runs (8 atoms, 288 k-points): from 11 s (bands at 188 k-points) to 27 s (bands at 537 k-points) on 16 vCPUs (AMD EPYC), summing to 2.3 min.", "BoltzTraP2, band interpolation and Boltzmann transport, 4 runs (8 atoms, 5 bands): from 8 s (78 irreducible k-points) to 10 s (1,272 irreducible k-points) on 4 vCPUs (AMD EPYC), summing to 36 s.", "Together these used 41 vCPU-minutes."]}}